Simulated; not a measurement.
{"formula": "Pb5S2Br6", "space_group": "C2/m", "property": "band gap", "method": {"name": "HSE06, without phonons or spin–orbit coupling, but for the values that name the coupling", "program": "dft", "known_error": "In our tests on ten halides of Tl or Pb, HSE06 without spin–orbit coupling missed the measured gap by 0.3 eV on average, either way."}, "notes": ["HSE06's band edges were sought on its k-mesh, at points where the ground state's bands lie at or near their edges, and where its own levels pointed to a narrower gap. So a place that symmetry doesn't fix is usually taken from those bands, and is only rough.", "The change that spin–orbit coupling makes to the gap is from HSE06 made self-consistent with it.", "In our tests on five halides of Tl or Pb, HSE06's gap with the coupling was 0.4 to 1.0 eV narrower than the measured one.", "Coordinates of k are in the reciprocal axes of the conventional cell."], "caution": "The crystal's structure or ground state is in some doubt; see the notes after the results.", "structure": {"cell": {"a": 13.662, "b": 4.271, "c": 14.028, "beta": 99.52}, "sites": [["Pb", "2a", 0, 0, 0], ["Pb", "4i", 0.1193, 0, 0.4555], ["Pb", "4i", 0.2099, 0, 0.7722], ["S", "4i", 0.2792, 0, 0.6017], ["Br", "4i", 0.1268, 0, 0.1966], ["Br", "4i", 0.3659, 0, 0.06], ["Br", "4i", 0.4242, 0, 0.3467]], "relaxed_in": "r²SCAN+rVV10", "starting_structure": "a calculated one, made by putting other elements into a structure from the Materials Project or the Crystallography Open Database and relaxing it with the learned potential PET-OMat"}, "values": {"band_gap_eV": 2.43, "gap_type": "indirect", "valence_top_at": "near k = (0, 0.17, 0.5)", "conduction_bottom_at": "zone-boundary point k = (1, 0, 0)", "least_direct_gap_eV": 2.56, "least_direct_gap_at": "zone-boundary point k = (1, 0, 0)", "band_gap_with_spin_orbit_eV": 2.11, "least_direct_gap_with_spin_orbit_eV": 2.22}, "ground_state": {"method": "r²SCAN+rVV10", "program": "dft", "energy_above_hull_meV_per_atom": 14, "band_gap_eV": 2.05, "band_gap_with_spin_orbit_eV": 1.73, "magnetic_order": "none"}, "notes_on_the_results": {"notes": ["The remaining notes are on the crystal's structure and ground state.", "The crystal's relaxation moved far from the starting structure."]}, "run_times": {"this_property": ["HSE06 single point with band energies, 2 runs (13 atoms): 13 s (15 k-points, bands at 3 k-points) and 19 s (24 k-points, bands at 4 k-points) on 16 vCPUs (AMD EPYC).", "HSE06+SOC single point with band energies (13 atoms, 15 k-points, bands at 3 k-points): 1.8 min on 32 vCPUs (Intel Xeon).", "Together these used 66 vCPU-minutes."]}}